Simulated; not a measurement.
{"formula": "CaMoO4", "space_group": "I4_1/a", "property": "the elastic constants, and the bulk, shear and Young's moduli, in a hybrid", "method": {"name": "small strains in a hybrid, starting from the crystal as relaxed in B3LYP", "program": "dft", "run_in": "B3LYP", "as_run": ["The DFT code strained the relaxed crystal in B3LYP. Its stresses are corrected for a coarse k-mesh by runs of r²SCAN."], "in_general": "The crystal is strained slightly along each independent direction, in the hybrid that relaxed it and its own magnetic order. Each cell's atoms are relaxed on a coarse k-mesh, and r²SCAN's change of stress on a fine one corrects for that, except in a magnetic or correlated insulator, or where a strain nearly closes r²SCAN's gap. The moduli are Hill's means at 0 K. The DFT code relaxes the crystal and each strained cell's atoms, and gives the stresses. Our own scripts combine them and fit the constants."}, "notes": ["The DFT code strained the relaxed crystal in B3LYP. Its stresses are corrected for a coarse k-mesh by runs of r²SCAN."], "values": {"bulk_modulus_in_GPa": 75, "shear_modulus_in_GPa": 36, "Young's_modulus_in_GPa": 94}, "structure": {"origin_choice": 2, "cell": {"a": 5.286, "c": 11.585}, "sites": [["Ca", "4a", 0, 0.25, 0.125], ["Mo", "4b", 0, 0.25, 0.625], ["O", "16f", 0.1444, 0.0078, 0.7081]], "relaxed_in": "B3LYP", "starting_structure": "a measured one from the Crystallography Open Database"}, "notes_on_the_results": {"notes": ["Elastic constants in GPa (atoms relaxed under strains of about 1%, x along a and y in the plane of a and b): C₁₁ = 135, C₁₂ = 51.3, C₁₃ = 47.7, C₃₃ = 116, C₄₄ = 32.7, C₆₆ = 39.7, C₁₆ = −8.3.", "A polycrystal, by Hill's mean: bulk modulus 75.2 GPa, shear modulus 36.5 GPa, Young's modulus 94.2 GPa, Poisson's ratio 0.29.", "Held at the hybrid's lattice and not its own, and with its atoms relaxed, r²SCAN gives a bulk modulus of 68.7 GPa and a shear modulus of 35.5 GPa."]}, "run_times": {"this_calculation": ["r²SCAN relaxation in a fixed cell for the elastic constants, 5 runs (12 atoms, 128 k-points): from 8 s (4 steps) to 37 s (6 steps) on 16 vCPUs, summing to 99 s.", "B3LYP relaxation in a fixed cell for the elastic constants, 4 runs (12 atoms, 3×3×3 k-mesh): from 45 s (3 steps) to 90 s (5 steps) on 16 vCPUs, summing to 4.2 min.", "r²SCAN single point for the elastic constants, 8 runs (12 atoms): from 2 s (3×3×3 k-mesh) to 8 s (128 k-points) on 4 vCPUs (AMD EPYC), summing to 38 s.", "Together these used 96 vCPU-minutes."]}}